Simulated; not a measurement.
{"formula": "Hf2Al6Ge", "space_group": "C2/m", "property": "electric field gradients and quadrupole couplings", "method": {"name": "r²SCAN", "program": "dft", "known_error": "In our tests on 74 crystals, 83 quadrupole couplings of various elements lay typically 10% from the measured ones, and within 25% four times in five, though small ones can be far off."}, "notes": ["The gradients are for atoms at rest. Vzz is the tensor's principal value of largest size. A coupling is the size of eQVzz/h, for the isotope's tabulated quadrupole moment Q (Stone, IAEA, INDC(NDS)-0833, 2021). A site's number counts its element's sites in the structure's order.", "Spin–orbit coupling is left out, which can move the gradients at and beside Hf. In our tests it moved some heavy elements' by next to nothing, and Bi's in Bi₂Se₃ by over half."], "caution": "Some of these results are doubtful; see the notes after them.", "values": {"sites": {"Hf": {"Vzz_1e21_V_per_m2": -7.48, "asymmetry": 0.86, "isotope": "177Hf", "quadrupole_coupling_size_MHz": 610, "highest_NQR_line_MHz": 120}, "Al1": {"Vzz_1e21_V_per_m2": 1.45, "asymmetry": 0.67, "Vzz_axis": "at 18° to its shortest bond (to Al)", "isotope": "27Al", "quadrupole_coupling_size_MHz": 5.15, "highest_NQR_line_MHz": 1.44}, "Al2": {"Vzz_1e21_V_per_m2": 2.03, "asymmetry": 0.36, "Vzz_axis": "at 57° to its shortest bond (to Al)", "isotope": "27Al", "quadrupole_coupling_size_MHz": 7.2, "highest_NQR_line_MHz": 2.11}, "Al3": {"Vzz_1e21_V_per_m2": 0.99, "asymmetry": 0.66, "Vzz_axis": "along b", "isotope": "27Al", "quadrupole_coupling_size_MHz": 3.51, "highest_NQR_line_MHz": 0.983}, "Ge": {"Vzz_1e21_V_per_m2": 20.4, "asymmetry": 0.21, "isotope": "73Ge", "quadrupole_coupling_size_MHz": 96.5, "highest_NQR_line_MHz": 16.0}}}, "structure": {"cell": {"a": 13.181, "b": 3.936, "c": 6.409, "beta": 111.39}, "sites": [["Hf", "4i", 0.4476, 0, 0.699], ["Al", "4i", 0.1065, 0, 0.6575], ["Al", "4i", 0.2256, 0, 0.3501], ["Al", "4i", 0.3228, 0, 0.9964], ["Ge", "2a", 0, 0, 0]], "relaxed_in": "r²SCAN", "starting_structure": "a calculated one from the Alexandria database"}, "ground_state": {"method": "r²SCAN", "program": "dft", "energy_above_hull_meV_per_atom": 114, "magnetic_order": "none"}, "notes_on_the_results": {"notes": ["By Löwdin's projections, Al1's p orbital along the axis of Vzz holds 0.65 electrons, and the two across it 0.74 each on average; Al2's p orbital along the axis of Vzz holds 0.63 electrons, and the two across it 0.75 each on average; Al3's p orbital along the axis of Vzz holds 0.66 electrons, and the two across it 0.74 each on average. These counts move charge from anions to cations, so they compare only between sites with like neighbours, and to about 0.03 electron. In our tests an imbalance of under 0.2 electron followed the gradient poorly.", "At Hf and Ge, a coarser mesh of k-points may change the gradient by up to a quarter, or by 0.04 × 10²¹ V/m² where it is small.", "Where the asymmetry is near 1, Vzz's sign and axis say little."]}, "run_times": {"this_property": ["r²SCAN single point with electric field gradients, 2 runs (9 atoms): 14 s (1,280 k-points) and 27 s (3,000 k-points) on 16 vCPUs (Intel Xeon).", "r²SCAN single point (9 atoms, 648 k-points): 7 s on 16 vCPUs (AMD EPYC).", "Together these used 13 vCPU-minutes."]}}